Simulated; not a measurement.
{"formula": "Pd3Bi2S2", "space_group": "I2_13", "property": "optical response and colour of a metal", "method": {"name": "r²SCAN", "program": "dft", "known_error": "In our tests on 21 metals, its reflectance near 633 nm missed the measured one by 4 percentage points in the median, but by 19 to 28 in copper, TiN and AuAl₂, and in an earlier test by 38 in VN."}, "notes": ["The spectrum is that of independent particles, without local fields or spin–orbit coupling. The free electrons' damping isn't calculated, but taken as 0.1 eV. The transitions between bands are smeared by 0.1 eV, and their lifetimes, which would smooth peaks and dips, are left out.", "A reflectance is a flat surface's at normal incidence, and the colour is that of its mirror reflection in daylight. They and ε are means over polarisations. The film is free-standing and has that mean ε, and the sunlight is AM1.5G. The sphere is far smaller than the wavelength, and a value for a range is a mean over photon energy. The dip is the lowest clear local minimum from 390 to 750 nm, and its place is only rough.", "The lowest plasmon is taken as the first energy at which ε₁ rises through zero with an ε₂ under 2, or under 5 if that zero is sharp. The strongest peak of energy loss can lie far higher. Over 8 eV ε₁ often grazes zero, so the plasmon can be many eV wide, and another zero could have counted. Its energy hasn't been tested against measurement."], "structure": {"cell": {"a": 8.389}, "sites": [["Pd", "12b", 0.2814, 0, 0.25], ["Bi", "8a", 0.005, 0.005, 0.005], ["S", "8a", 0.2774, 0.2774, 0.2774]], "relaxed_in": "r²SCAN", "starting_structure": "a calculated one from the Materials Project"}, "values": {"unscreened_plasma_energy_of_free_electrons_eV": 3.38, "lowest_plasmon_eV": 18.43, "interband_onset_eV": null, "reflectance_percent": {"450 nm": 50, "550 nm": 50, "633 nm": 51, "650 nm": 52}, "permittivity_at_633_nm": {"ε1": -0.41, "ε2": 17}, "dip_in_reflectance": {"wavelength_nm": 500, "reflectance_percent": 47}, "interband_ε2": {"0.5 eV": 56, "0.75 eV": 38, "1 eV": 36, "1.25 eV": 28, "1.5 eV": 22, "2 eV": 16, "3 eV": 14, "5 eV": 5.4}, "plasmonic_quality_−ε1/ε2_at_633_nm": 0.02, "colour_CIELAB": {"L*": 76, "a*": 1, "b*": 0, "C*": 1}, "sunlight_absorbed_by_an_opaque_piece_percent": 44, "daylight_through_a_10_nm_film_percent": 28, "absorption_of_a_small_sphere_in_water_um2_per_um3": {"400 to 700 nm": 16, "700 to 1350 nm": 5.7}, "mean_interband_ε2_from_800_to_2500_nm": 34}, "ground_state": {"method": "r²SCAN", "program": "dft", "energy_above_hull_meV_per_atom": 0, "magnetic_order": "none"}, "notes_on_the_results": {"notes": ["The mean ε₁ first rises through zero at 0.67 eV, but with an ε₂ of 37 that is too damped to count as a plasmon. The lowest zero that is sharp, or has little loss, is the plasmon at 18.43 eV.", "Up to 8 eV, the mean ε₂ of the transitions between bands has a local peak of 61 at 0.4 eV. It is already over 1 at 0.3 eV, the lowest energy that is looked at, so no onset is given. A clear window, in which it stays under 1 just above the plasmon, is looked for only where the plasmon lies under 5 eV.", "The absorption of a small sphere of it in water has no strong, clear peak between 0.5 and 5 eV, but rises to 76 μm² per μm³ by 5 eV. The sphere's plasmon needs ε₁ near −3.5 and a small ε₂."]}, "run_times": {"this_property": ["r²SCAN single point with independent-particle optics (14 atoms, 6×6×6 k-mesh, 114 empty bands): 19 min on 4 vCPUs (AMD EPYC)."]}}